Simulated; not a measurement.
{"formula": "Ti2TaPb", "space_group": "P4/mmm", "property": "relaxed structure and formation energy", "method": {"name": "r²SCAN", "program": "dft", "known_error": "On alloys and other crystals with few anions or none in our tests, it missed measured formation enthalpies by 0.05 eV per atom and volumes by 1.5% on average. Its competing phases and elements may have used any of our builds. Put on one zero, their energies agreed within 0.13 meV per atom in nine of ten, but about one magnetic run in fifty ended in another state."}, "notes": ["A learned potential took the relaxation's first steps, and DFT finished it. No distortion of lower symmetry was looked for, except any that an order of spins or orbitals brings, so the crystal may be unstable against one.", "The values with spin–orbit coupling rest on a further run, with no atom moved. All the others leave it out.", "The hull is built from a list of measured and predicted phases of these elements, in the same method. Most of those were relaxed by a learned potential and then loosely by DFT, which in a few left the potential's cell as it was.", "In our tests the cohesive energies of 22 transition metals missed by 0.4 eV per atom on average, and a compound carries its elements' errors in proportion.", "Without spin–orbit coupling, which lowers free atoms of Tl, Pb, Bi and Po, the cohesive energy is too high.", "The states at the Fermi level are averaged over about 0.1 eV.", "The formation energy is relative to ω-Ti (lower in r²SCAN than its usual form), bcc Ta and fcc Pb.", "Our list of phases has no other structure of this formula, so none was compared."], "values": {"formation_energy_eV_per_atom": -0.102, "energy_above_hull_meV_per_atom": 10, "cohesive_energy_eV_per_atom": 5.14, "band_gap_eV": 0.0, "states_at_fermi_level_per_eV_per_atom": 0.61, "unenhanced_sommerfeld_coefficient_mJ_per_K2_per_mol_of_atoms": 1.43, "density_g_per_cm3": 10.76, "volume_Å3_per_atom": 18.67, "magnetic_order": "none", "formation_energy_with_spin_orbit_eV_per_atom": -0.107, "band_gap_with_spin_orbit_eV": 0.0, "states_at_fermi_level_with_spin_orbit_per_eV_per_atom": 0.62, "dimensions_of_bonding": 3, "is_polar": false, "nearest_neighbours_Å": {"Ti–Ta": 2.83, "Ti–Pb": 2.97}, "neighbours": {"Ti": "4 Ta at 2.83 Å, 6 Ti (1 at 2.90, 1 at 3.40 and 4 at 3.44 Å) and 4 Pb at 2.97 Å", "Ta": "8 Ti at 2.83 Å, 2 Pb at 3.15 Å and 4 Ta at 3.44 Å", "Pb": "8 Ti at 2.97 Å, 2 Ta at 3.15 Å and 4 Pb at 3.44 Å"}, "lowest_mixture_of_other_formulas": [{"formula": "Ti2Pb", "space_group": "Pnma", "share_of_atoms": 0.75, "formation_energy_eV_per_atom": -0.146, "structure_is_by_analogy": true}, {"formula": "Ta", "space_group": "P-42_1m", "share_of_atoms": 0.25, "formation_energy_eV_per_atom": -0.01, "lies_below_the_elements_reference": true, "structure_is_from": "the Materials Project"}], "energy_above_that_mixture_meV_per_atom": 10}, "structure": {"cell": {"a": 3.443, "c": 6.301}, "sites": [["Ti", "2g", 0, 0, 0.23], ["Ta", "1c", 0.5, 0.5, 0], ["Pb", "1d", 0.5, 0.5, 0.5]], "relaxed_in": "r²SCAN", "before_relaxation": {"source": "a calculated one from the Open Quantum Materials Database", "space_group": "P4/mmm", "cell": {"a": 3.444, "c": 6.328}, "sites": [["Ti", "2g", 0, 0, 0.2279], ["Ta", "1c", 0.5, 0.5, 0], ["Pb", "1d", 0.5, 0.5, 0.5]]}}, "notes_on_the_results": {"notes": ["The relaxed crystal is itself among the listed phases, one from OQMD.", "No lower state came from starting with parallel or opposed spins."]}, "run_times": {"relaxation_and_ground_state": ["The learned potential PET-MAD, first guess at the structure, which DFT may not use (4 atoms): 18 s on 4 vCPUs (AMD EPYC).", "r²SCAN single point, 12 runs: from 5 s (4 atoms, 500 k-points, light settings) to 26 s (8 atoms, 250 k-points, spin-polarised, light settings) on 4 vCPUs (Intel Xeon), summing to 2.5 min.", "r²SCAN relaxation (4 atoms, 486 k-points, 5 steps): 13 s on 4 vCPUs (Intel Xeon).", "r²SCAN relaxation (4 atoms, 2,744 k-points, 5 steps): 12 s on 16 vCPUs (Intel Xeon).", "r²SCAN single point with band energies (4 atoms, 576 k-points, bands at 270 k-points): 13 s on 4 vCPUs (Intel Xeon).", "r²SCAN single point with density of states (4 atoms, 1,728 k-points): 14 s on 4 vCPUs (Intel Xeon).", "r²SCAN+SOC single point with density of states (4 atoms, 1,728 k-points): 19 s on 16 vCPUs (Intel Xeon).", "Together these used 22 vCPU-minutes."]}}